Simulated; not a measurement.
{"formula": "As2Se2S", "space_group": "R3m", "property": "band gap under pressure", "method": {"name": "r²SCAN+rVV10, from cells of slightly less and more volume with the shape and atoms relaxed, at 0 K", "program": "dft", "known_error": "In our tests of r²SCAN on nine mostly stiff crystals without moments, the gap's dE/d ln V was on average 1.0 eV from the measured one and its dE/dP 7 meV per GPa, though a soft crystal's error per GPa can be many times that."}, "notes": ["Its molecules, chains or layers are only weakly bound to one another, so the modulus, and any slope per GPa, is rough."], "caution": "Some of these results are doubtful; see the notes after them.", "values": {"gap_slope_with_pressure_meV_per_GPa": -28.8, "gap_slope_with_log_volume_eV": 1.0, "least_direct_gap_slope_with_log_volume_eV": null, "hydrostatic_bulk_modulus_GPa": 34.8}, "structure": {"cell": {"a": 3.719, "c": 27.732}, "sites": [["As", "3a", 0, 0, 0], ["As", "3a", 0, 0, 0.2053], ["Se", "3a", 0, 0, 0.3865], ["Se", "3a", 0, 0, 0.602], ["S", "3a", 0, 0, 0.8248]], "relaxed_in": "r²SCAN+rVV10", "starting_structure": "a calculated one from the Open Quantum Materials Database"}, "ground_state": {"method": "r²SCAN+rVV10", "program": "dft", "energy_above_hull_meV_per_atom": 79, "band_gap_eV": 0.79, "magnetic_order": "none"}, "notes_on_the_results": {"notes": ["With 2% less and more volume (steps of 0.02 in ln V), and the shape and atoms relaxed, the pressure changes by +0.78 and −0.62 GPa, which is a bulk modulus of 34.8 GPa. Each 1% of volume changes a by 0.13% and c by 0.74%.", "The r²SCAN+rVV10 gap changes by −22 meV when squeezed and by +18 meV when stretched, so dE/d ln V is 1.00 eV and dE/dP is −28.8 meV per GPa.", "The least direct gap changes by −76 meV when squeezed and by +52 meV when stretched. Those make no single slope. The squeezed side alone gives a dE/d ln V of 3.79 eV and the stretched side 2.59, and neither counts as a result.", "Its elastic constants didn't settle whether the structure is mechanically stable, and these results are for it with its symmetry kept.", "The remaining notes are on the crystal's structure and ground state.", "Another structure of this formula, one from our own calculations in space group P1, lies 77 meV per atom below the crystal.", "At its size, the gap in r²SCAN+rVV10 is typically 20 to 40% too narrow, by our tests, and can be under half the real one."]}, "run_times": {"this_property": ["r²SCAN+rVV10 relaxation in a fixed cell, 4 runs (5 atoms, 432 k-points): from 11 s (1 step) to 20 s (5 steps) on 16 vCPUs (Intel Xeon), summing to 60 s.", "r²SCAN+rVV10 relaxation in a fixed cell (5 atoms, 432 k-points, 4 steps): 28 s on 4 vCPUs (Intel Xeon).", "r²SCAN+rVV10 single point with band energies, 3 runs (5 atoms): from 10 s (338 k-points, bands at 30 k-points) to 11 s (242 k-points, bands at 42 k-points) on 4 vCPUs (Intel Xeon), summing to 32 s.", "Together these used 20 vCPU-minutes."]}}